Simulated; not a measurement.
{"formula": "Cu2AgAu", "space_group": "P4/mmm", "property": "plasma frequency and Fermi velocity", "method": {"name": "r²SCAN", "program": "The DFT code and BoltzTraP2 26.3.1", "known_error": "In our tests on 28 metals, its plasma frequencies missed the measured ones by 13% in the median and were mostly too high, most of all in the magnets Fe and FeSn, at 1.7 and 2.6 times the measured."}, "notes": ["BoltzTraP2 interpolated the bands from 2028 irreducible k-points. The sums over the Fermi surface are at 300 K, without spin–orbit coupling. The plasma frequency is Drude's, unscreened. All electrons are taken to have one mean free path λ, which isn't calculated. Correlations that make electrons heavier are left out."], "structure": {"cell": {"a": 4.018, "c": 3.58}, "sites": [["Cu", "2e", 0, 0.5, 0.5], ["Ag", "1a", 0, 0, 0], ["Au", "1c", 0.5, 0.5, 0]], "relaxed_in": "r²SCAN", "starting_structure": "a calculated one from the Alexandria database"}, "values": {"plasma_frequency_eV": 8.25, "rms_fermi_velocity_1e5_m_per_s": 11.8, "resistivity_times_mean_free_path_1e-16_ohm_m2": 8.93, "lowest_plasma_frequency_eV": 8.12, "highest_plasma_frequency_eV": 8.32, "resistivity_times_mean_free_path_along_best_axis_1e-16_ohm_m2": 8.83, "resistivity_times_mean_free_path_along_worst_axis_1e-16_ohm_m2": 9.13}, "ground_state": {"method": "r²SCAN", "program": "dft", "energy_above_hull_meV_per_atom": 59, "magnetic_order": "none"}, "notes_on_the_results": {"notes": ["The plasma frequency is 8.32 eV in the ab plane and 8.12 along c, with a root mean square of 8.25. On their own k-mesh, these sums have 0.27 states per eV and atom at the Fermi level.", "The resistivity times λ is 8.83 × 10⁻¹⁶ Ω m² in the ab plane and 9.13 along c, with a harmonic mean of 8.93."]}, "run_times": {"this_property": ["r²SCAN single point with band energies, 6 runs (4 atoms, 768 k-points): from 9 s (bands at 125 k-points) to 16 s (bands at 774 k-points) on 4 vCPUs (AMD EPYC), summing to 78 s.", "r²SCAN single point with band energies, 2 runs (4 atoms, 768 k-points, bands at 1,014 k-points): 6 to 7 s each on 16 vCPUs (AMD EPYC).", "BoltzTraP2, band interpolation and Boltzmann transport, 4 runs (4 atoms): from 8 s (3 bands, 125 irreducible k-points) to 31 s (4 bands, 2,028 irreducible k-points) on 4 vCPUs, summing to 60 s.", "Together these used 13 vCPU-minutes."]}}